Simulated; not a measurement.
{"formula": "CuHfSnS4", "space_group": "Imma", "property": "plasma frequency and Fermi velocity", "method": {"name": "r²SCAN", "program": "The DFT code and BoltzTraP2 26.3.1", "known_error": "In our tests on 28 metals, its plasma frequencies missed the measured ones by 13% in the median and were mostly too high, most of all in the magnets Fe and FeSn, at 1.7 and 2.6 times the measured."}, "notes": ["BoltzTraP2 interpolated the bands from 125 irreducible k-points. The sums over the Fermi surface are at 300 K, without spin–orbit coupling. The plasma frequency is Drude's, unscreened. All electrons are taken to have one mean free path λ, which isn't calculated. Correlations that make electrons heavier are left out."], "structure": {"cell": {"a": 7.352, "b": 7.432, "c": 10.743}, "sites": [["Cu", "4e", 0, 0.25, 0.6237], ["Hf", "4c", 0.25, 0.25, 0.25], ["Sn", "4a", 0, 0, 0], ["S", "8h", 0, 0.0085, 0.249], ["S", "8i", 0.2415, 0.25, 0.4856]], "relaxed_in": "r²SCAN", "starting_structure": "a calculated one from the Alexandria database"}, "values": {"plasma_frequency_eV": 2.44, "rms_fermi_velocity_1e5_m_per_s": 4.25, "resistivity_times_mean_free_path_1e-16_ohm_m2": 38.5, "lowest_plasma_frequency_eV": 1.84, "highest_plasma_frequency_eV": 3.1, "resistivity_times_mean_free_path_along_best_axis_1e-16_ohm_m2": 27.5, "resistivity_times_mean_free_path_along_worst_axis_1e-16_ohm_m2": 49.0}, "ground_state": {"method": "r²SCAN", "program": "dft", "energy_above_hull_meV_per_atom": 61, "magnetic_order": "none"}, "notes_on_the_results": {"notes": ["The plasma frequency is 3.10 eV along c, 2.21 along b and 1.84 along a, with a root mean square of 2.44. On their own k-mesh, these sums have 0.26 states per eV and atom at the Fermi level.", "The resistivity times λ is 27.5 × 10⁻¹⁶ Ω m² along c, 47.5 along b and 49.0 along a, with a harmonic mean of 38.5."]}, "run_times": {"this_property": ["r²SCAN single point with band energies, 3 runs (14 atoms, 144 k-points): from 12 s (bands at 48 k-points) to 29 s (bands at 320 k-points) on 16 vCPUs, summing to 53 s.", "BoltzTraP2, band interpolation and Boltzmann transport, 2 runs (14 atoms, 3 bands): 3 s (48 irreducible k-points) and 3 s (125 irreducible k-points) on 4 vCPUs (Intel Xeon).", "Together these used 15 vCPU-minutes."]}}